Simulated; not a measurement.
{"formula": "CsBa2Cr2F11", "space_group": "I4/mmm", "property": "surface energy and band edges", "of": {"face": "(0 0 1)", "terminations": ["Cr, with 4 F at 0.12 Å beneath it as cut", "CsF, with Cr at 1.92 Å beneath it as cut"]}, "method": {"name": "r²SCAN+U (U = 1 eV on Cr) on a slab, with HSE06 for the band edges that are marked so", "program": "dft", "known_error": "Magnets with a gap are untested, and on ten faces of other crystals ionisation energies were on average 0.8 eV too low in r²SCAN and 0.4 eV off in HSE06, and up to 1.7 and 1.1 too low. No slab in those tests had a U."}, "notes": ["The slab was started in the crystal's magnetic order, and no other was tried at the face.", "The band edges are the crystal's own, and leave out the face's states in the gap, which either side may hold.", "The moments are sizes, for each element's outermost atoms, however deep those lie. Each is within a sphere whose radius is about 0.4 of its atom's shortest bond, so a change in that bond at the face changes the value by that alone.", "The cut breaks 11.0 Cs–F (3.12 Å) and 2.8 Cr–F (1.92 Å) bonds per nm², for the two new faces together.", "The slab's two sides differ, so its energy and stress are their means, and any pair of numbers is in the order of the terminations.", "With a U, the d or f electrons at a face may have several states, and no other was sought.", "The slab is bare and stoichiometric. A learned potential (PET-OMat) chose its cut and starting positions, from which r²SCAN+U relaxed it, with its middle held. A reconstruction may have been missed.", "The remaining notes are on the crystal's structure and ground state.", "In our tests on five chlorides and bromides, the gap in r²SCAN with a U was up to 1.5 eV too narrow. We have tested no fluoride, whose gap may be several eV too narrow.", "r²SCAN+U can choose the wrong magnetic order, or give one to a crystal that really has none."], "values": {"mean_surface_energy_J_per_m2": 0.47, "ionisation_energy_eV": [6.72, 5.74], "electron_affinity_eV": [2.61, 1.63], "ionisation_energy_hse06_eV": [7.85, 6.93], "electron_affinity_hse06_eV": [1.96, 1.04], "filled_surface_states_above_valence_top_eV": 0.58, "empty_surface_states_below_conduction_bottom_eV": 1.26, "mean_tensile_surface_stress_averaged_over_directions_N_per_m": -0.1, "outer_atoms_move_out_from_slab_middle_A": [{"Cr": -0.13}, {"F": -0.01, "Cs": -0.29}], "moment_within_spheres_of_topmost_atoms_μB": [{"Cr": 2.33}, {"Cr": 2.34}], "their_moment_within_spheres_in_the_crystal_μB": [{"Cr": 2.39}, {"Cr": 2.39}]}, "structure": {"cell": {"a": 6.022, "c": 15.205}, "sites": [["Cs", "2a", 0, 0, 0], ["Ba", "4d", 0, 0.5, 0.25], ["Cr", "4e", 0, 0, 0.3736], ["F", "2b", 0, 0, 0.5], ["F", "4e", 0, 0, 0.2486], ["F", "16m", 0.2238, 0.2238, 0.3654]], "relaxed_in": "r²SCAN+U (U = 1 eV on Cr)", "starting_structure": "a measured one from the Crystallography Open Database", "slab": {"atoms": 48, "thickness_A": 22.8, "surface_cell": {"a": 6.02, "b": 6.02, "gamma": 90.0}}}, "ground_state": {"method": "r²SCAN+U", "program": "dft", "energy_above_hull_meV_per_atom": 0, "magnetic_order": "antiferromagnetic"}, "notes_on_the_results": {"notes": ["Another cut of this face gives 0.53 J/m²."]}, "run_times": {"this_property": ["The learned potential PET-OMat, first guess at the structure, which DFT may not use (16 atoms): 13 s on 4 vCPUs (AMD EPYC).", "The learned potential PET-OMat, screening and relaxations of candidate slabs, 3 runs (at most 96 atoms): from 1.9 min (1 face) to 8.9 min (12 faces) on 16 vCPUs (AMD EPYC), summing to 15 min.", "r²SCAN+U relaxation in a fixed cell, 3 runs (spin-polarised, cell with vacuum): from 27 s (32 atoms, 9 k-points, 5 steps) to 4.0 min (96 atoms, 4 k-points, 7 steps) on 16 vCPUs (AMD EPYC), summing to 5.5 min.", "r²SCAN+U single point, 4 runs (spin-polarised): from 17 s (32 atoms, 16 k-points, cell with vacuum) to 4.8 min (16 atoms, 765 k-points) on 16 vCPUs (AMD EPYC), summing to 6.4 min.", "r²SCAN+U single point, 2 runs (spin-polarised): 22 s (16 atoms, 4×4×4 k-mesh) and 2.2 min (32 atoms, 28 k-points) on 4 vCPUs (Intel Xeon).", "r²SCAN+U single point (96 atoms, 4 k-points, spin-polarised, cell with vacuum): 6 s on one H100 GPU.", "r²SCAN+U relaxation in a fixed cell, 5 runs (spin-polarised, cell with vacuum): from 43 s (48 atoms, 9 k-points, 4 steps) to 7.0 min (160 atoms, 4 k-points, 6 steps) on 16 vCPUs (AMD EPYC), summing to 15 min.", "r²SCAN+U single point, 12 runs (spin-polarised): from 26 s (32 atoms, 32 k-points) to 20 min (80 atoms, 45 k-points, cell with vacuum) on 16 vCPUs (AMD EPYC), summing to 38 min.", "r²SCAN+U single point, 2 runs (spin-polarised): 51 s (32 atoms, 4 k-points, cell with vacuum) and 59 s (16 atoms, 56 k-points) on 4 vCPUs (AMD EPYC).", "r²SCAN+U single point with band energies, 4 runs (spin-polarised, cell with vacuum): from 69 s (48 atoms, 16 k-points, bands at 10 k-points) to 12 min (160 atoms, 4 k-points, bands at 14 k-points) on 16 vCPUs (AMD EPYC), summing to 24 min.", "r²SCAN+U single point with band energies, 2 runs (16 atoms, bands at 1 k-point, spin-polarised): 22 s (3×3×3 k-mesh) and 24 s (32 k-points) on 4 vCPUs (AMD EPYC).", "HSE06 single point with band energies (16 atoms, 3×3×3 k-mesh, bands at 4 k-points, spin-polarised): 47 s on 16 vCPUs (AMD EPYC).", "HSE06 single point, 4 runs (spin-polarised, cell with vacuum): from 60 s (32 atoms, 4 k-points) to 2.5 min (64 atoms, 2 k-points) on 16 vCPUs (AMD EPYC), summing to 7.7 min.", "Together these used 30 vCPU-hours and 6 s of an H100.", "These runs were for 5 cuts of its faces together."]}}